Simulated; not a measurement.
{"formula": "CdP2", "space_group": "P4_32_12", "property": "dielectric response", "method": {"name": "r²SCAN perturbation theory, at 0 K", "program": "dft", "known_error": "In our tests against measurements, in r²SCAN, electronic permittivities of main-group and closed-shell compounds were typically 4% too high (65 crystals), and static ones under 20 were 4% off (85, mostly measured at room temperature)."}, "notes": ["The indices and the reflectance, at normal incidence, hold well below the gap and above the vibrations, and the polarisability is by Clausius and Mossotti's relation. A single permittivity is a mean over directions, and the single index and the reflectance follow from the mean electronic permittivity. The principal indices are listed lowest first, and the birefringence is their spread.", "Tensors have x along a and y in the plane of a and b, and a Born tensor is that of the atom at its site's listed position, with a row for each direction of the field. An element's sites are numbered in the structure's order.", "The listed frequencies are harmonic, at Γ and transverse, with each degenerate set given once. Stability away from Γ wasn't calculated.", "The static permittivity is for a cell that keeps its shape, so it leaves out any part from a piezoelectric strain.", "The remaining notes are on the crystal's structure and ground state.", "The gap in r²SCAN is typically 20 to 30% too narrow, by our tests."], "caution": "Some of these results are doubtful; see the notes after them.", "structure": {"cell": {"a": 5.317, "c": 19.838}, "sites": [["Cd", "8b", 0.1264, 0.3477, 0.2016], ["P", "8b", 0.0202, 0.0231, 0.626], ["P", "8b", 0.1925, 0.7147, 0.4348]], "relaxed_in": "r²SCAN", "starting_structure": "a calculated one from the Materials Project"}, "values": {"static_permittivity": 10.7, "electronic_permittivity": 8.88, "ionic_permittivity": 1.81, "refractive_index": 2.98, "principal_refractive_indices": [2.915, 3.011, 3.011], "birefringence": 0.096, "reflectance_below_the_gap": 0.247, "electronic_polarisability_Å3_per_formula_unit": 12.1, "static_permittivity_tensor": [[10.8, 0, 0], [0, 10.8, 0], [0, 0, 10.4]], "electronic_permittivity_tensor": [[9.07, 0, 0], [0, 9.07, 0], [0, 0, 8.5]], "born_charges_e": [{"site": "Cd", "mean": 1.83, "tensor": [[1.52, -0.1, 0.1], [0.07, 1.97, -0.21], [0.33, -0.17, 2.01]]}, {"site": "P1", "mean": -1.0, "tensor": [[-0.84, -0.04, 0.4], [0.35, -1.27, -0.06], [0.53, 0.42, -0.89]]}, {"site": "P2", "mean": -0.83, "tensor": [[-0.67, -0.71, -0.28], [-0.55, -0.71, -0.23], [0.14, 0.09, -1.12]]}], "infrared_active_frequencies_cm-1": [43, 58, 71, 76, 81, 86, 92, 117, 180, 183, 202, 211, 242, 294, 304, 306, 309, 312, 325, 407, 440, 441, 454, 463, 467], "permittivity_that_each_adds": [0.03, 0.0, 0.05, 0.0, 0.05, 0.01, 0.0, 0.2, 0.59, 0.03, 0.46, 0.07, 0.16, 0.0, 0.05, 0.01, 0.0, 0.0, 0.07, 0.0, 0.01, 0.0, 0.0, 0.01, 0.01], "other_optical_frequencies_cm-1": [40, 40, 42, 73, 74, 80, 85, 90, 104, 125, 134, 173, 202, 237, 246, 291, 296, 303, 310, 322, 325, 407, 408, 439, 454, 455, 458], "highest_polar_longitudinal_frequency_cm-1": 468}, "measured": ["Measured on CdP2 (tetragonal): electronic permittivity 8.1 (single crystal, in the basal plane, 300 K, infrared reflectivity oscillator fit).", "Measured on CdP2 (tetragonal): electronic permittivity 7.7 (single crystal, along c, 300 K, infrared reflectivity oscillator fit).", "Measured: highest zone-centre phonon 465.7 cm⁻¹ (single crystal, infrared reflectance).", "Measured: refractive index 3.281 (single crystal, at 632.8 nm, along c, 293 K).", "Measured: refractive index 3.422 (single crystal, at 632.8 nm, in the basal plane, 293 K)."], "ground_state": {"method": "r²SCAN", "program": "dft", "energy_above_hull_meV_per_atom": 0, "magnetic_order": "none"}, "notes_on_the_results": {"notes": ["The k-mesh may be coarse for the vibrations. It wasn't refined further, since a small error in their forces would change the static permittivity by under 4%.", "Of the 1.81 that the ions add to the mean permittivity, 0.59 comes from the vibration at 180 cm⁻¹ (kinetic energy 64% P and 36% Cd), 0.46 from that at 202 cm⁻¹ (64% P and 36% Cd) and 0.20 from that at 117 cm⁻¹ (81% P and 19% Cd). The polar vibrations' mean frequency, weighted by what each adds and taken over inverse squares, is 170 cm⁻¹. That leaves out those under 81 cm⁻¹, which together add only 0.08.", "The lowest optical vibration's kinetic energy is 70% Cd and 30% P, and the highest one's 100% P."]}, "run_times": {"this_property": ["r²SCAN DFPT Γ-point phonons, permittivity and Born charges with their ground state (24 atoms, 32 k-points, further k-points of its own for the field's response): 2.2 min on 16 vCPUs (AMD EPYC)."]}}